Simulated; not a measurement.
{"formula": "LiGaPaCl6", "space_group": "P-31c", "property": "refractive index and optical absorption", "method": {"name": "r²SCAN+rVV10 by independent particles, moved to HSE06's gap, without excitons, local fields, phonons or spin–orbit coupling", "program": "dft", "known_error": "We have no test on magnets, and in our tests on 54 other crystals with direct gaps over 1.2 eV, it missed the refractive index measured below the gap by 3% on average."}, "notes": ["Spin–orbit coupling, which is left out, splits a partly filled f shell, and may change the gap and this spectrum markedly.", "The onsets share the error of HSE06's gap. We have no test on such magnets, and in our tests on four magnetic dioxides of actinides HSE06 missed the measured gap by 0.3 eV on average.", "The remaining notes are on the crystal's structure and ground state.", "Few compounds of Pa have been made, so a missing competing phase is likelier than usual.", "A partly filled 5f shell has several states in r²SCAN, and a calculation can end in one that is up to 0.1 eV per atom above the lowest, with another gap and another ranking of the magnetic orders.", "r²SCAN puts the filled 5f levels of protactinium too high and the empty ones too low, so the real gap may be much wider than r²SCAN's, as it was by 1.5 to 2 eV in our tests of three dioxides.", "With spin–orbit coupling a gap in r²SCAN+rVV10 is usually too narrow, so it needn't be nearer the real one than the gap without.", "r²SCAN+rVV10 can choose the wrong magnetic order, or give one to a crystal that really has none."], "caution": "Some of these results are doubtful; see the notes after them.", "values": {"refractive_index_at_long_wavelengths": 1.78, "electronic_permittivity": 3.18, "refractive_index_at_589_nm": 1.82, "refractive_index_at_589_nm_by_polarisation": {"across c": 1.82, "along c": 1.81}, "birefringence_at_long_wavelengths": 0.006, "birefringence_at_589_nm": 0.005, "abbe_number": 35, "onset_of_direct_absorption_at_1_per_μm_eV": 4.57, "onset_above_band_gap_eV": 1.21, "onset_of_direct_absorption_at_10_per_μm_eV": 5.33, "direct_absorption_at_589_nm_per_μm": 0, "efficiency_of_an_ideal_solar_cell_0.5_μm_thick_by_direct_absorption_percent": 0.5}, "structure": {"cell": {"a": 6.711, "c": 12.715}, "sites": [["Li", "2c", "1/3", "2/3", 0.25], ["Ga", "2b", 0, 0, 0], ["Pa", "2d", "2/3", "1/3", 0.25], ["Cl", "12i", 0.0091, 0.3661, 0.1329]], "relaxed_in": "r²SCAN+rVV10", "starting_structure": "a calculated one from the Alexandria database"}, "ground_state": {"method": "r²SCAN+rVV10", "program": "dft", "energy_above_hull_meV_per_atom": 64, "magnetic_order": "ferromagnetic", "kind_of_order_is_decided_in_this_method": false}, "notes_on_the_results": {"notes": ["Every transition is moved up by 2.09 eV, which makes the least direct gap 3.38 eV, as in HSE06. The band gap in HSE06 is 3.36 eV, and without phonons nothing is absorbed between the two.", "The transition across r²SCAN+rVV10's least direct gap, at M, is forbidden or nearly so: its Kane energy 2|p|²/m is under 0.01 eV. The first transition at that point whose mean Kane energy is 1 eV or more lies 3.02 eV higher.", "Direct absorption that is under 1 per μm, but can still matter in a thick piece, begins at the least direct gap of 3.38 eV.", "Some polarisation reaches 1 per μm at 3.44 eV, but from 3.47 to 4.55 eV none does, and only at 4.66 eV do they all. By axis, it is first reached at 3.44 eV across c and 4.66 eV along c. In between, the strongest absorption falls back to 0.00 per μm, at 3.97 eV.", "Up to 10 eV, the mean ε₂, smoothed by 0.1 eV, has peaks of 1.2 at 5.7 eV, 3.2 at 7.0 eV and 4.9 at 8.7 eV.", "The shift exceeds the gap that it corrects, so the strength of the absorption near the edge is uncertain. Where that absorption is strong, the index is uncertain too, even at long wavelengths. In a magnet one shift for all transitions is crude, and those within an ion's own shell, which colour many such crystals, are missing. With Pa, spin–orbit coupling could lower the edge by anything from almost nothing to about 1.2 eV, and no value from this spectrum is corrected for that. If p, d or f levels of Pa form a band edge, spin–orbit coupling mixes them, which can brighten a weak or forbidden transition, though not one that parity forbids, and can shrink the spread between polarisations. r²SCAN+rVV10 misplaces the f levels of Pa, so the transitions from or to them are unreliable.", "A weaker band lies below the main absorption, and the onset at 1 per μm may be either's.", "The remaining notes are on the crystal's structure and ground state.", "The ground state's moments on protactinium are the spins alone, without the orbital moments that spin–orbit coupling brings. The real moments on protactinium, and their order, may be quite different, or they may vanish.", "The magnetic order is undecided, since the lowest states are too close to rank with confidence."]}, "run_times": {"this_property": ["HSE06 single point with band energies, 2 runs (18 atoms, 18 k-points, bands at 2 k-points, spin-polarised): 2.1 to 2.5 min each on 16 vCPUs (Intel Xeon).", "PBEsol+U single point, 2 runs (18 atoms, 12 k-points, spin-polarised): 18 to 19 s each on 4 vCPUs (Intel Xeon).", "PBEsol+U search for the lowest filling of the orbitals (18 atoms, 12 k-points, spin-polarised, light settings): 13 s on 4 vCPUs (Intel Xeon).", "r²SCAN+rVV10 single point with independent-particle optics, 2 runs (18 atoms, 108 k-points, spin-polarised): 46 s (1 k-point for the optics, 52 empty bands) and 14 min (113 empty bands, k·p interpolation between the k-points) on 16 vCPUs (Intel Xeon).", "Together these used 5.3 vCPU-hours."]}}